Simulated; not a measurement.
{"formula": "C12H22IPSi", "space_group": "P2_1", "property": "Bader charges", "method": {"name": "r²SCAN+rVV10, with Bader's analysis of the density", "program": "our DFT code", "known_error": "In our tests on over 100 crystals, our DFT code's and VASP's mean charges of an element differed by 0.01 e in the median, and by about 0.3 e at most, in perchlorates, where our DFT code's match a calculation with all the electrons."}, "notes": ["Sites are numbered by element in the order of the structure's list, and are given only where an element's atoms differ by 0.05 e or more.", "A Bader charge is not an oxidation state: in a salt it's usually smaller, and in an alloy it also counts how the atoms share the space.", "Our own script averages the atoms' charges, and gives any maximum of the density on a bond between two like atoms of a non-metal or metalloid to those atoms.", "The values leave out spin–orbit coupling.", "The remaining notes are on the crystal's structure and ground state.", "In a crystal of molecules, the gap in r²SCAN+rVV10 was typically 35 to 45% narrower than by G₀W₀ in our tests.", "With spin–orbit coupling a gap in r²SCAN+rVV10 is usually too narrow, so it needn't be nearer the real one than the gap without."], "values": {"mean_charges_e": {"Si": 2.9, "C": -0.53, "P": 2.84, "H": 0.06, "I": -0.74}, "charges_of_unlike_sites_e": {"C1": -0.73, "C2": -0.03, "C3": -0.65, "C4": -0.81, "C5": -0.8, "C6": -0.79, "C7": -0.8, "C8": -0.81, "C9": -0.03, "C10": -0.05, "C11": -0.05, "C12": -0.77, "H1": 0.11, "H2": 0.08, "H3": 0.1, "H4": 0.07, "H5": 0.03, "H6": 0.02, "H7": 0.05, "H8": 0.02, "H9": 0.03, "H10": 0.1, "H11": 0.04, "H12": 0.01, "H13": 0.11, "H14": 0.05, "H15": 0.07, "H16": 0.02, "H17": 0.08, "H18": 0.01, "H19": 0.07, "H20": 0.08, "H21": 0.07, "H22": 0.11}, "mean_basin_volumes_Å3": {"Si": 4.7, "C": 12.8, "P": 6.2, "H": 6.7, "I": 57.6}}, "structure": {"cell": {"a": 7.056, "b": 12.43, "c": 9.113, "beta": 108.92}, "sites": [["Si", "2a", 0.0973, 0.0001, 0.147], ["C", "2a", 0.0474, 0.0758, 0.8196], ["C", "2a", 0.1081, 0.1425, 0.7194], ["C", "2a", 0.1434, 0.0799, 0.9825], ["C", "2a", 0.1496, 0.3601, 0.2022], ["C", "2a", 0.1735, 0.4914, 0.8657], ["C", "2a", 0.2063, 0.4805, 0.4764], ["C", "2a", 0.2247, 0.8662, 0.1624], ["C", "2a", 0.2179, 0.0709, 0.3356], ["C", "2a", 0.2643, 0.2148, 0.7767], ["C", "2a", 0.3044, 0.152, 0.0341], ["C", "2a", 0.3641, 0.2188, 0.9348], ["C", "2a", 0.386, 0.5619, 0.2583], ["P", "2a", 0.1692, 0.4946, 0.2738], ["H", "2a", 0.0212, 0.3226, 0.2244], ["H", "2a", 0.0315, 0.1405, 0.5956], ["H", "2a", 0.0773, 0.4388, 0.4912], ["H", "2a", 0.1333, 0.3555, 0.0799], ["H", "2a", 0.1393, 0.1453, 0.3438], ["H", "2a", 0.1759, 0.8163, 0.0585], ["H", "2a", 0.2056, 0.8213, 0.2599], ["H", "2a", 0.1774, 0.4448, 0.765], ["H", "2a", 0.2071, 0.0165, 0.4272], ["H", "2a", 0.231, 0.5584, 0.5352], ["H", "2a", 0.229, 0.5721, 0.8533], ["H", "2a", 0.2786, 0.4534, 0.9672], ["H", "2a", 0.2888, 0.3194, 0.2681], ["H", "2a", 0.3078, 0.2661, 0.6967], ["H", "2a", 0.3408, 0.431, 0.5229], ["H", "2a", 0.3763, 0.0898, 0.3601], ["H", "2a", 0.3638, 0.5861, 0.1392], ["H", "2a", 0.3853, 0.8813, 0.1887], ["H", "2a", 0.3874, 0.1584, 0.1567], ["H", "2a", 0.4092, 0.6336, 0.3314], ["H", "2a", 0.4888, 0.2733, 0.9839], ["H", "2a", 0.5158, 0.5085, 0.2989], ["I", "2a", 0.2798, 0.7907, 0.62]], "relaxed_in": "r²SCAN+rVV10", "starting_structure": "a measured one from the Crystallography Open Database"}, "ground_state": {"method": "r²SCAN+rVV10", "program": "our DFT code", "energy_above_hull_meV_per_atom": 72, "magnetic_order": "none"}, "notes_on_the_results": {"notes": ["The basins leave out 2% of the cell, where the density is under 0.001 electrons per bohr³."]}, "run_times": {"this_property": ["Our DFT code, r²SCAN+rVV10 single point with Bader charges (74 atoms, 48 k-points): 71 s on 16 vCPUs (Intel Xeon)."]}}